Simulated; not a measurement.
{"formula": "(NH4)4(CO3)(HCO3)2·H2O", "space_group": "Fmm2", "property": "electric field gradients and quadrupole couplings", "method": {"name": "r²SCAN+rVV10", "program": "dft", "known_error": "In our tests on 74 crystals, 83 quadrupole couplings of various elements lay typically 10% from the measured ones, and within 25% four times in five, though small ones can be far off."}, "notes": ["The gradients are for atoms at rest. Vzz is the tensor's principal value of largest size. A coupling is the size of eQVzz/h, for the isotope's tabulated quadrupole moment Q (Stone, IAEA, INDC(NDS)-0833, 2021). A site's number counts its element's sites in the structure's order.", "Our tests had no ²H, and no ¹⁴N in a molecule. Where water or a CH₃, NH₃ or NH₄ group turns, a measured coupling is an average, and can be far smaller.", "The remaining notes are on the crystal's structure and ground state.", "In a crystal of molecules, the gap in r²SCAN+rVV10 was typically 35 to 45% narrower than by G₀W₀ in our tests."], "caution": "Some of these results are doubtful; see the notes after them.", "values": {"sites": {"C1": {"Vzz_1e21_V_per_m2": 3.07, "asymmetry": 0.0}, "C2": {"Vzz_1e21_V_per_m2": 2.82, "asymmetry": 0.64}, "H1": {"Vzz_1e21_V_per_m2": 3.58, "asymmetry": 0.13, "isotope": "2H", "quadrupole_coupling_size_MHz": 0.247, "highest_NQR_line_MHz": 0.194}, "H2": {"Vzz_1e21_V_per_m2": 2.07, "asymmetry": 0.2, "isotope": "2H", "quadrupole_coupling_size_MHz": 0.143, "highest_NQR_line_MHz": 0.114}, "H3": {"Vzz_1e21_V_per_m2": 2.56, "asymmetry": 0.01, "isotope": "2H", "quadrupole_coupling_size_MHz": 0.177, "highest_NQR_line_MHz": 0.133}, "H4": {"Vzz_1e21_V_per_m2": 2.71, "asymmetry": 0.03, "isotope": "2H", "quadrupole_coupling_size_MHz": 0.187, "highest_NQR_line_MHz": 0.142}, "H5": {"Vzz_1e21_V_per_m2": 2.71, "asymmetry": 0.02, "isotope": "2H", "quadrupole_coupling_size_MHz": 0.187, "highest_NQR_line_MHz": 0.141}, "H6": {"Vzz_1e21_V_per_m2": 2.61, "asymmetry": 0.01, "isotope": "2H", "quadrupole_coupling_size_MHz": 0.18, "highest_NQR_line_MHz": 0.136}, "O1": {"Vzz_1e21_V_per_m2": 11.8, "asymmetry": 0.94, "isotope": "17O", "quadrupole_coupling_size_MHz": 7.3, "highest_NQR_line_MHz": 1.95}, "O2": {"Vzz_1e21_V_per_m2": -13.4, "asymmetry": 0.88, "isotope": "17O", "quadrupole_coupling_size_MHz": 8.32, "highest_NQR_line_MHz": 2.24}, "O3": {"Vzz_1e21_V_per_m2": 11.8, "asymmetry": 0.81, "isotope": "17O", "quadrupole_coupling_size_MHz": 7.29, "highest_NQR_line_MHz": 1.99}, "O4": {"Vzz_1e21_V_per_m2": -11.5, "asymmetry": 1.0, "isotope": "17O", "quadrupole_coupling_size_MHz": 7.13, "highest_NQR_line_MHz": 1.89}, "O5": {"Vzz_1e21_V_per_m2": 13.0, "asymmetry": 0.32, "isotope": "17O", "quadrupole_coupling_size_MHz": 8.05, "highest_NQR_line_MHz": 2.37}, "O6": {"Vzz_1e21_V_per_m2": -12.4, "asymmetry": 0.84, "isotope": "17O", "quadrupole_coupling_size_MHz": 7.66, "highest_NQR_line_MHz": 2.08}, "N": {"Vzz_1e21_V_per_m2": -0.28, "asymmetry": 0.53, "Vzz_axis": "at 34° to the line to its nearest atom, an H", "isotope": "14N", "quadrupole_coupling_size_MHz": 0.137, "highest_NQR_line_MHz": 0.121}}}, "structure": {"cell": {"a": 6.931, "b": 15.744, "c": 10.498}, "sites": [["C", "4a", 0, 0, 0], ["C", "8c", 0, 0.2244, 0.4851], ["H", "8c", 0, 0.0501, 0.455], ["H", "8c", 0, 0.1545, 0.0142], ["H", "16e", 0.163, 0.1696, 0.2842], ["H", "16e", 0.1579, 0.076, 0.2068], ["H", "16e", 0.1655, 0.1452, 0.6739], ["H", "16e", 0.169, 0.0959, 0.8174], ["O", "4a", 0, 0, 0.1228], ["O", "4a", 0, 0, 0.4001], ["O", "8c", 0, 0.0705, 0.9385], ["O", "8c", 0, 0.1518, 0.537], ["O", "8c", 0, 0.2095, 0.0653], ["O", "8c", 0, 0.2387, 0.3668], ["N", "16e", 0.2472, 0.1217, 0.2454]], "relaxed_in": "r²SCAN+rVV10", "starting_structure": "a measured one from the Crystallography Open Database"}, "ground_state": {"method": "r²SCAN+rVV10", "program": "dft", "energy_above_hull_meV_per_atom": 0, "magnetic_order": "none"}, "notes_on_the_results": {"notes": ["By Löwdin's projections, N's p orbital along the axis of Vzz holds 1.42 electrons, and the two across it 1.41 each on average. These counts move charge from anions to cations, so they compare only between sites with like neighbours, and to about 0.03 electron. In our tests an imbalance of under 0.2 electron followed the gradient poorly.", "Where the asymmetry is near 1, Vzz's sign and axis say little."]}, "run_times": {"this_property": ["r²SCAN+rVV10 single point with electric field gradients (37 atoms, 144 k-points): 13 s on 16 vCPUs (AMD EPYC).", "r²SCAN+rVV10 single point (37 atoms, 144 k-points): 16 s on 16 vCPUs (AMD EPYC).", "Together these used 7.7 vCPU-minutes."]}}